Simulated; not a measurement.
{"formula": "Sc2Rh5SnGe2", "space_group": "P4/mbm", "property": "Bader charges", "method": {"name": "r²SCAN, with Bader's analysis of the density", "program": "our DFT code", "known_error": "In our tests on over 100 crystals, our DFT code's and VASP's mean charges of an element differed by 0.01 e in the median, and by about 0.3 e at most, in perchlorates, where our DFT code's match a calculation with all the electrons."}, "notes": ["Sites are numbered by element in the order of the structure's list, and are given only where an element's atoms differ by 0.05 e or more.", "A Bader charge is not an oxidation state: in a salt it's usually smaller, and in an alloy it also counts how the atoms share the space.", "Our own script averages the atoms' charges, and gives any maximum of the density on a bond between two like atoms of a non-metal or metalloid to those atoms.", "Electrons between the atoms, as in an electride, count as an atom's unless the density has a maximum there.", "The values leave out spin–orbit coupling."], "structure": {"cell": {"a": 9.458, "c": 3.603}, "sites": [["Sc", "4g", 0.1734, 0.6734, 0], ["Rh", "2c", 0, 0.5, 0.5], ["Rh", "8j", 0.0715, 0.2089, 0.5], ["Sn", "2a", 0, 0, 0], ["Ge", "4g", 0.3755, 0.8755, 0]], "relaxed_in": "r²SCAN", "starting_structure": "a calculated one from the Alexandria database"}, "values": {"mean_charges_e": {"Sc": 1.68, "Rh": -0.8, "Sn": 0.51, "Ge": 0.06}, "charges_of_unlike_sites_e": {"Rh1": -0.84, "Rh2": -0.79}, "mean_basin_volumes_Å3": {"Sc": 10.8, "Rh": 19.0, "Sn": 17.6, "Ge": 13.4}}, "ground_state": {"method": "r²SCAN", "program": "our DFT code", "energy_above_hull_meV_per_atom": 65, "magnetic_order": "none"}, "run_times": {"this_property": ["Our DFT code, r²SCAN single point with Bader charges (20 atoms, 288 k-points): 13 s on 16 vCPUs (AMD EPYC)."]}}